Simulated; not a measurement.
{"formula": "Li6Mn5SbO12", "space_group": "C2", "property": "magnetic ground state among collinear orders", "method": {"name": "r²SCAN+U (U = 1.7 eV on Mn)", "program": "dft", "known_error": "On oxides and halides with a U in our tests, it told rightly whether a magnet has a net moment or is an antiferromagnet in 158 of 184, missed measured ordered moments by 0.3 μB on average, and gave an order to 10 of 11 that really have none. Its competing phases and elements may have used any of our builds. Put on one zero, their energies agreed within 0.13 meV per atom in nine of ten, but about one magnetic run in fifty ended in another state."}, "notes": ["The moments are spins alone, and a site's is that within a sphere whose radius is about 0.4 of its atom's shortest bond.", "A label such as Mn1 counts that element's sites, in the structure's order.", "The values with spin–orbit coupling rest on a further run, with no atom moved and the spins started along c. All the others leave it out.", "In our tests on oxides, the gap in r²SCAN with a U missed measured ones by 0.5 eV on average, and was about as often too wide as too narrow."], "caution": "Some of these results are doubtful; see the notes after them.", "structure": {"cell": {"a": 5.479, "b": 8.926, "c": 10.383, "beta": 99.26}, "sites": [["Li", "4c", 0.2401, 0, 0.7839], ["Li", "4c", 0.2539, 0.1648, 0.212], ["Li", "4c", 0.2448, 0.3265, 0.7844], ["Mn", "2a", 0, 0.3304, 0], ["Mn", "2a", 0, 0.6646, 0], ["Mn", "2a", 0, 0.9966, 0], ["Mn", "2b", 0, 0.1603, 0.5], ["Mn", "2b", 0, 0.8276, 0.5], ["Sb", "2b", 0, 0.4964, 0.5], ["O", "4c", 0.0914, 0.497, 0.8918], ["O", "4c", 0.0975, 0.8174, 0.8831], ["O", "4c", 0.0997, 0.1774, 0.8846], ["O", "4c", 0.1688, 0.3253, 0.6011], ["O", "4c", 0.1867, 0.647, 0.6103], ["O", "4c", 0.2107, 0.006, 0.6]], "relaxed_in": "r²SCAN+U (U = 1.7 eV on Mn)", "starting_structure": "a calculated one from the Materials Project"}, "values": {"magnetic_order": "antiferromagnetic", "kind_of_order_is_decided_in_this_method": true, "net_moment_μB_per_formula_unit": 0.0, "site_moments_μB": {"Mn1": [3.37, -3.37], "Mn2": [3.38, -3.38], "Mn3": [4.15, -4.15], "Mn4": [3.41, -3.41], "Mn5": [4.18, -4.18], "O1": [0.03, -0.03], "O2": [0.1, -0.1, 0.01, -0.01], "O3": [0.1, -0.1, 0.02, -0.02], "O4": [0.05, -0.05, 0.0], "O5": [0.07, -0.07, 0.03, -0.03], "O6": [0.04, -0.04]}, "with_spin_orbit": {"sizes_of_spin_moments_μB": {"Mn": {"from": 3.37, "to": 4.18}}}, "without_it_on_the_same_k_points": {"sizes_of_spin_moments_μB": {"Mn": {"from": 3.37, "to": 4.18}}}, "list_of_orders": [{"order": "the ground state's order (spins opposed in all of the Mn2–Mn3 pairs at 2.98 Å, all of the Mn4–Mn5 pairs at 3.00 Å, half of the Mn2–Mn5 pairs at 5.39 Å and none of the Mn1–Mn5 pairs at 5.46 Å)", "energy_meV_per_magnetic_atom": -22}, {"order": "spins opposed in all of the Mn2–Mn3 pairs at 2.98 Å, all of the Mn4–Mn5 pairs at 3.00 Å, none of the Mn2–Mn5 pairs at 5.39 Å and half of the Mn1–Mn5 pairs at 5.46 Å", "energy_meV_per_magnetic_atom": -22}, {"order": "spins opposed in all of the Mn2–Mn3 pairs at 2.98 Å, all of the Mn4–Mn5 pairs at 3.00 Å, all of the Mn2–Mn5 pairs at 5.39 Å and half of the Mn1–Mn5 pairs at 5.46 Å", "energy_meV_per_magnetic_atom": -22}, {"order": "parallel spins", "energy_meV_per_magnetic_atom": 0}]}, "ground_state": {"method": "r²SCAN+U", "program": "dft", "energy_above_hull_meV_per_atom": 57}, "notes_on_the_results": {"notes": ["By their coarse meshes of k-points, the list's energies can be several meV off.", "Spins are opposed in all of the Mn2–Mn3 pairs at 2.96 Å and in all of the Mn4–Mn5 pairs at 2.97 Å. The spins form alternating (1 1 −1) layers, 1.5 Å apart.", "This is the lowest state found from 45 collinear starts. The list's distances and energies, per Mn, are from rougher runs with fewer k-points, on the structure relaxed from parallel spins. With the two compared states relaxed and with the full k-points, this state lies 23 meV per Mn below parallel spins. The list leaves out further states, from −22 up.", "The electrons with a U may settle in several states, and this is the lowest that a search found in this cell."]}}